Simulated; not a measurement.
{"formula": "La3YBi4", "space_group": "Cmmm", "property": "orbital make-up of the electronic states", "method": {"name": "r²SCAN+rVV10, with Löwdin's projections of the states", "program": "our DFT code", "known_error": "In our tests on 61 crystals, our DFT code and VASP agreed within 0.05 eV on a centre and 1 point on a share nine times in ten, but another choice of orbitals often changes a share by 10 to 60% of itself, and typically moves a centre by 0.1 eV, or by 0.3 for an early metal's d and 0.7 for a metal's p."}, "notes": ["Our DFT code projects the states on free atoms' orbitals, made orthogonal by Löwdin's method, and our own script averages over energy, so counts and shares are approximate.", "A shell's centre is the mean energy of the middle 80% of its filled states, over all its element's atoms, and its marks are the means around their 10% and 90% points. Its count includes its share of the bonds, so a formally empty shell has one too.", "Energies are from the Fermi level, and states are counted down to −12 eV, or −17 for La 5d, Y 4d, Bi 6s and Bi 6p. A shell may have gaps between its marks, so its centre is a mean and needn't be a level. Weight in a distant band can pull a mark far out, and the centre too.", "Densities of states are of both spins, and are converged to about 5%, except beside narrow peaks and in dips. Those at the Fermi level are averaged over about 0.1 eV, so beside a steep edge they take in its tail.", "The rest of the states lies in shells that aren't named, such as most elements' outer s, or in no orbital, as between the atoms. Most metals' empty p shells aren't projected on, so their neighbours' counts and shares take in part of that weight.", "The d shells of La and Y are wide enough to take in part of the neighbours' states, so their weight in the filled states and at the Fermi level can be too high.", "The f shell of La is empty in the free atom, so its count is mixed in from other states, and its weight in the filled states and at the Fermi level depends much on the projection.", "These states are calculated without spin–orbit coupling, which would split Bi 6p."], "values": {"filled_shells": {"La 5d": {"electrons_per_atom": 2.0, "centre_eV": null, "lower_mark_eV": null, "upper_mark_eV": -1.0}, "La 4f": {"electrons_per_atom": 0.2, "centre_eV": -1.23, "lower_mark_eV": -3.6, "upper_mark_eV": -0.5}, "Y 4d": {"electrons_per_atom": 1.8, "centre_eV": null, "lower_mark_eV": null, "upper_mark_eV": -1.0}, "Bi 6s": {"electrons_per_atom": 1.6, "centre_eV": -10.35, "lower_mark_eV": -10.6, "upper_mark_eV": -10.1}, "Bi 6p": {"electrons_per_atom": 3.8, "centre_eV": -1.84, "lower_mark_eV": -3.0, "upper_mark_eV": -0.9}}, "states_at_the_fermi_level_per_eV_per_atom": 0.094, "mean_states_per_eV_per_atom_in_ranges_from_the_fermi_level": {"−1.5 to 0 eV": 0.65, "−0.3 to 0 eV": 0.08, "0 to 0.3 eV": 0.097, "0 to 1.5 eV": 0.4}, "shares_at_the_fermi_level_percent": {"La 5d": 40, "Bi 6p": 37, "Y 4d": 11, "La 4f": 10, "the rest": 2}, "states_at_the_fermi_level_per_eV_per_atom_of_its_element": {"La 5d": 0.099, "La 4f": 0.025, "Y 4d": 0.085, "Bi 6s": 0.0, "Bi 6p": 0.069}}, "structure": {"cell": {"a": 9.253, "b": 13.09, "c": 4.631}, "sites": [["La", "2a", 0, 0, 0], ["La", "4f", 0.25, 0.25, 0.5], ["Y", "2b", 0.5, 0, 0], ["Bi", "4h", 0.2583, 0, 0.5], ["Bi", "4i", 0, 0.2542, 0]], "relaxed_in": "r²SCAN+rVV10", "starting_structure": "a calculated one from the Alexandria database"}, "ground_state": {"method": "r²SCAN+rVV10", "program": "our DFT code", "energy_above_hull_meV_per_atom": 11, "magnetic_order": "none"}, "notes_on_the_results": {"notes": ["Part of La 5d lies far down, among the s bands, which pull its lower mark down to −7.4 eV, and can pull its centre too, which comes out at −2.04 eV, so neither is given as a value.", "Part of Y 4d lies far down, among the s bands, which pull its lower mark down to −7.0 eV, and can pull its centre too, which comes out at −1.89 eV, so neither is given as a value.", "Within 1.5 eV of the Fermi level the density of states, per eV and atom and averaged over about 0.1 eV, is highest (1.83) at the lower end of that range. Within 1.5 eV of the Fermi level it is lowest (0.066) at −0.05 eV.", "The remaining notes are on the crystal's structure and ground state.", "Spin–orbit coupling takes the ground state's density of states at the Fermi level from 0.09 to 0.14 per eV per atom."]}, "run_times": {"this_property": ["Our DFT code, r²SCAN+rVV10 single point with density of states (8 atoms, 200 k-points, 1,134-point k-mesh for the density of states): 35 s on 16 vCPUs (AMD EPYC)."]}}